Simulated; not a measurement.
{"material": "amorphous Ge₄₀S₆₀", "nominal_atomic_percent": {"Ge": 40.0, "S": 60.0}, "how_its_cells_were_made": "A learned potential (a NEP) cooled 6 melts of about 100 atoms (starting temperature 1200 K) at 0.7 K/ps, under 0.3 GPa, and another, PET-MAD, annealed them. VASP, in r²SCAN+rVV10 without spin, then relaxed each glass's atoms and volume at 0 K. The melts were cooled under a load, which was chosen to bring six trial glasses near their measured densities. So fast a quench leaves more disorder than a real glass has, and the composition may really crystallise or unmix.", "cell": "Number 6 of 6. One cell's values scatter about the glass's.", "atoms_in_the_cell": {"Ge": 40, "S": 60}, "structure": {"method": "A learned potential's quench, last relaxed in r²SCAN+rVV10 by our DFT code.", "cubic_cell_side_angstrom": 13.793, "positions_angstrom": {"Ge": [[5.77, 3.1, 3.74], [2.63, 2.3, 5.21], [4.76, 5.37, 3.15], [5.31, 7.85, 5.5], [1.11, 2.75, 13.5], [8.19, 10.71, 8.17], [8.65, 2.29, 4.03], [11.84, 8.97, 0.64], [11.8, 11.32, 1.27], [0.42, 2.57, 3.93], [6.37, 4.19, 13.21], [3.16, 4.61, 11.54], [3.7, 10.24, 4.64], [13.47, 8.78, 9.42], [0.06, 6.22, 10.78], [9.08, 11.11, 2.48], [8.94, 3.57, 8.88], [2.22, 13.48, 0.92], [4.86, 9.52, 8.6], [13.6, 7.75, 3.25], [10.23, 8.03, 2.23], [10.86, 4.36, 11.82], [13.21, 12.0, 8.36], [3.15, 10.38, 12.34], [13.73, 1.49, 7.26], [12.93, 13.52, 1.4], [11.32, 2.84, 1.71], [1.09, 5.21, 6.76], [11.8, 3.88, 5.98], [5.39, 12.46, 12.52], [4.13, 7.1, 13.44], [7.14, 9.74, 11.26], [8.26, 0.74, 7.94], [1.91, 10.06, 1.94], [4.52, 2.36, 13.39], [2.53, 10.31, 7.96], [2.22, 6.52, 3.22], [10.31, 12.12, 6.31], [8.8, 13.67, 4.85], [9.35, 7.34, 12.92]], "S": [[6.06, 11.32, 8.05], [11.08, 11.2, 3.45], [3.13, 8.12, 1.75], [7.24, 2.17, 2.29], [0.72, 8.29, 11.33], [0.75, 13.75, 2.91], [2.32, 5.53, 13.37], [1.22, 11.06, 0.14], [2.72, 11.52, 6.11], [7.07, 13.7, 6.29], [9.25, 10.12, 6.3], [7.4, 1.77, 9.59], [2.88, 2.24, 1.22], [7.44, 8.5, 13.09], [1.99, 0.84, 6.82], [13.5, 3.57, 7.93], [5.1, 8.94, 10.72], [7.29, 3.34, 5.43], [12.53, 1.6, 5.26], [12.41, 6.81, 9.16], [5.69, 5.86, 1.04], [12.76, 0.33, 8.92], [7.61, 12.52, 3.32], [4.35, 1.34, 4.25], [10.87, 2.99, 10.15], [1.53, 11.93, 9.13], [3.1, 2.34, 11.58], [13.68, 4.74, 4.73], [3.14, 4.24, 6.1], [3.04, 8.03, 5.09], [7.32, 11.94, 11.43], [10.3, 3.81, 3.5], [5.01, 10.72, 0.01], [0.22, 0.38, 13.34], [12.85, 5.15, 12.46], [12.07, 10.53, 9.6], [12.57, 11.83, 6.21], [11.07, 8.66, 12.37], [5.95, 0.6, 13.46], [11.43, 7.45, 4.0], [1.85, 5.22, 9.82], [3.53, 12.54, 11.37], [0.35, 10.02, 3.48], [8.62, 9.15, 9.67], [0.98, 8.73, 7.61], [9.55, 12.57, 8.53], [9.2, 5.79, 11.34], [9.55, 6.24, 1.04], [3.5, 11.4, 2.8], [5.5, 7.57, 7.69], [11.03, 0.71, 2.14], [13.52, 7.61, 0.96], [10.4, 2.88, 13.49], [6.43, 6.32, 4.47], [9.87, 2.03, 7.21], [8.31, 9.05, 2.75], [9.71, 11.63, 0.41], [5.86, 9.9, 4.86], [13.52, 3.38, 1.85], [5.27, 5.22, 11.34]]}}, "density": {"method": "The volume that VASP's r²SCAN+rVV10 gave after the learned potential's quench.", "known_error": "It was about 4% under the measured density in 32 chalcogenide glasses and films.", "g_per_cm3": 3.06}, "thermal_conductivity": {"method": "Calculated by the harmonic theory of Allen and Feldman, in r²SCAN+rVV10 without spin, by our plane-wave PAW DFT code. That relaxed the cell's atoms again at its volume, to 0.003 eV/Å, and found its force constants by perturbation theory, at 300 eV and Γ. They were interpolated to 4×4×4 wavevectors, with the long-ranged forces of the Born charges. A mode's diffusivity sums its couplings to the others by the heat flux, and we gave that sum's delta function a Gaussian's standard deviation of 0.6 meV, which is four spacings of the lower half of the modes. The modes have Bose–Einstein statistics, and the structure is frozen at every temperature. Anharmonicity, the long free paths of sound waves, any electrons' heat and a film's interfaces are left out.", "known_error": "It usually reads low, and it failed its check on changes. For about 35 chalcogenide glasses and films at room temperature, it gave a median of about 0.75 of the measured value, and 0.6 to 1.15 for eight in ten. Most bulk selenides read about 0.7, as did Ge₂Sb₂Te₅, the best-measured film, while one laboratory's films and two Te-rich glasses mostly read high. It followed the changes among bulk Ge–Ga–Se glasses, but among like tellurides it did worse than assuming none. Other temperatures are unchecked, and many such glasses soften or crystallise below 600 K.", "cautions": ["Some of these results are doubtful; see the notes after them."], "at_300_k_w_per_m_k": 0.217, "along_x_y_and_z_at_300_k_w_per_m_k": [0.202, 0.246, 0.202], "by_temperature_w_per_m_k": {"100 K": 0.173, "150 K": 0.195, "200 K": 0.206, "250 K": 0.213, "300 K": 0.217, "400 K": 0.221, "500 K": 0.223, "600 K": 0.224}, "notes_on_the_results": {"cautions": ["In this cell, some interpolated modes away from Γ are imaginary, and are left out.", "It had an imaginary mode of 10.9 cm⁻¹ at Γ, and was pushed along that and relaxed again."]}}, "dielectric_response": {"method": "Perturbation theory in r²SCAN+rVV10 by our DFT code, on one shifted k-point, with the ions' part from the harmonic modes at Γ. One soft mode can dominate that part in a cell.", "known_error": "These weren't checked against measurements, and defect levels in a quenched cell's gap can inflate them. In 99 chalcogenide cells the electronic constant was a median 6% above that of a method in VASP, and the static one 9%.", "electronic_dielectric_constant": 6.21, "static_dielectric_constant": 16.0, "mean_born_charges_e": {"Ge": 2.35, "S": -1.56}}, "run_times": ["r²SCAN+rVV10 relaxation, perturbation theory with a field and Allen–Feldman sums in our DFT code (100 atoms): 1,286 s on 16 vCPUs (AMD EPYC)."]}